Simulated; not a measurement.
{"formula": "C12H8AgN3O3S", "space_group": "P-1", "property": "relaxed structure and formation energy", "method": {"name": "r²SCAN+rVV10", "program": "dft", "known_error": "On molecular and organic crystals with hydrogen in our tests, none with a Hubbard U, it put 14 formation energies 0.1 eV per atom below their measured enthalpies, and made volumes 5% too small, on average. Its competing phases and elements may have used any of our builds. Put on one zero, their energies agreed within 0.13 meV per atom in nine of ten, but about one magnetic run in fifty ended in another state."}, "notes": ["The hull is built from a list of measured and predicted phases of these elements, in the same method. Most of those were relaxed by a learned potential and then loosely by DFT, which in a few left the potential's cell as it was.", "In our tests the cohesive energies of 22 transition metals missed by 0.4 eV per atom on average, and a compound carries its elements' errors in proportion.", "The formation energy leaves out zero-point energy, which matters with so much hydrogen.", "An organic compound can lie far above the hull and still keep, since its bonds change only over high barriers.", "The groups are judged by their atoms' distances, and leave out bonds to metals.", "A label such as C1 counts that element's sites, in the structure's order.", "The formation energy is relative to fcc Ag, graphite, O₂ molecules, N₂ molecules, H₂ molecules and orthorhombic S₈.", "Our list of phases has no other structure of this formula, so none was compared.", "r²SCAN+rVV10 puts Cu's and Ag's filled d levels too high, so such a compound's gap is typically 0.6 to 1.1 eV too narrow, and can close."], "values": {"formation_energy_eV_per_atom": -0.036, "energy_above_hull_meV_per_atom": 382, "cohesive_energy_eV_per_atom": 5.05, "band_gap_eV": 2.13, "gap_is_direct": false, "least_direct_gap_eV": 2.23, "density_g_per_cm3": 2.19, "volume_Å3_per_atom": 10.37, "magnetic_order": "none", "covalent_groups_of_non_metals_per_formula_unit": {"C12H8N2S": 1, "NO3": 1}, "dimensions_of_bonding": 1, "is_polar": false, "nearest_neighbours_Å": {"C–H": 1.08, "O–N": 1.25, "C–N": 1.31, "C–C": 1.38, "C–S": 1.72, "Ag–N": 2.19}, "neighbours": {"Ag": "2 N at 2.19 and 2.20 Å (149° apart) and 3 O (1 at 2.54, 1 at 2.59 and 1 at 2.83 Å) [1 more O at 3.38 Å]", "C1": "1 N at 1.38 Å and 2 C at 1.40 and 1.41 Å", "C2": "2 C at 1.39 and 1.41 Å (122° apart) and 1 S at 1.72 Å", "C3": "1 N at 1.31 Å, 1 C at 1.46 Å (N–C–C 125°) and 1 S at 1.74 Å", "C4, C5, C7, C9, C10 and C11": "1 H at 1.08 to 1.09 Å and 2 C at 1.38 to 1.40 Å (C–C–C 118 to 121°)", "C6 and C12": "1 H at 1.08 to 1.09 Å, 1 N at 1.34 Å and 1 C at 1.39 to 1.40 Å (N–C–C 122 to 123°)", "C8": "3 C (2 at 1.40 and 1 at 1.46 Å)", "O1, O2 and O3": "1 N at 1.25 to 1.26 Å and 1 Ag at 2.54 to 2.83 Å (N–O–Ag 86 to 115°)", "N1 and N3": "2 C at 1.31 to 1.38 Å (112 to 119° apart) and 1 Ag at 2.19 to 2.20 Å", "N2": "3 O (1 at 1.25 and 2 at 1.26 Å)", "H1, H2, H3, H4, H5, H6, H7 and H8": "1 C at 1.08 to 1.09 Å", "S": "2 C at 1.72 and 1.74 Å (90° apart)"}, "shortest_distances_of_other_pairs_Å": {"Ag–C": 3.08}, "lowest_mixture_of_other_formulas": [{"formula": "NH4CH2O2N", "space_group": "Ibam", "share_of_atoms": 0.393, "formation_energy_eV_per_atom": -0.731, "structure_is_from": "the Materials Project"}, {"formula": "C", "share_of_atoms": 0.393}, {"formula": "(NH4)2SO4", "space_group": "Pna2_1", "share_of_atoms": 0.134, "formation_energy_eV_per_atom": -0.92, "structure_is_from": "the Materials Project"}, {"formula": "Ag2S", "space_group": "P2_1/c", "share_of_atoms": 0.045, "formation_energy_eV_per_atom": -0.107, "structure_is_from": "the Materials Project"}, {"formula": "N2", "space_group": "P4_2/mnm", "share_of_atoms": 0.018, "formation_energy_eV_per_atom": -0.047, "structure_is_from": "the Materials Project"}, {"formula": "AgS2", "space_group": "Pa-3", "share_of_atoms": 0.018, "formation_energy_eV_per_atom": -0.093, "structure_is_by_analogy": true}], "energy_above_that_mixture_meV_per_atom": 382}, "structure": {"cell": {"a": 8.37, "b": 8.78, "c": 9.362, "alpha": 102.97, "beta": 113.65, "gamma": 101.59}, "sites": [["Ag", "2i", 0.17, 0.3468, 0.3688], ["C", "2i", 0.0653, 0.8172, 0.0141], ["C", "2i", 0.1073, 0.8194, 0.1764], ["C", "2i", 0.1759, 0.3935, 0.0445], ["C", "2i", 0.181, 0.9348, 0.9884], ["C", "2i", 0.2605, 0.9387, 0.3144], ["C", "2i", 0.3198, 0.2205, 0.6667], ["C", "2i", 0.3325, 0.0538, 0.126], ["C", "2i", 0.3517, 0.5275, 0.1399], ["C", "2i", 0.3711, 0.0567, 0.2872], ["C", "2i", 0.3982, 0.6524, 0.0792], ["C", "2i", 0.4366, 0.2199, 0.8214], ["C", "2i", 0.4809, 0.5333, 0.2941], ["O", "2i", 0.1079, 0.8182, 0.5679], ["O", "2i", 0.1432, 0.6201, 0.6691], ["O", "2i", 0.2487, 0.6566, 0.4969], ["N", "2i", 0.0945, 0.3054, 0.1077], ["N", "2i", 0.1671, 0.6985, 0.5785], ["N", "2i", 0.3592, 0.3435, 0.6112], ["H", "2i", 0.1484, 0.9306, 0.8625], ["H", "2i", 0.1899, 0.1219, 0.5858], ["H", "2i", 0.2893, 0.9379, 0.4375], ["H", "2i", 0.3048, 0.6509, 0.9578], ["H", "2i", 0.4237, 0.1487, 0.111], ["H", "2i", 0.3975, 0.1179, 0.8605], ["H", "2i", 0.4569, 0.4337, 0.3417], ["H", "2i", 0.4905, 0.1524, 0.3918], ["S", "2i", 0.0588, 0.3379, 0.83]], "relaxed_in": "r²SCAN+rVV10", "before_relaxation": {"source": "a measured one from the Crystallography Open Database", "space_group": "P-1", "cell": {"a": 8.675, "b": 8.853, "c": 9.508, "alpha": 102.34, "beta": 114.37, "gamma": 102.29}, "sites": [["Ag", "2i", 0.1659, 0.3561, 0.3735], ["C", "2i", 0.0614, 0.8149, 0.0106], ["C", "2i", 0.1025, 0.8199, 0.1704], ["C", "2i", 0.1758, 0.3924, 0.0491], ["C", "2i", 0.1762, 0.9314, 0.9849], ["C", "2i", 0.2538, 0.9382, 0.307], ["C", "2i", 0.3238, 0.2269, 0.6676], ["C", "2i", 0.3248, 0.0478, 0.1219], ["C", "2i", 0.3506, 0.5265, 0.144], ["C", "2i", 0.3628, 0.0517, 0.2808], ["C", "2i", 0.3951, 0.6511, 0.0851], ["C", "2i", 0.4409, 0.2248, 0.819], ["C", "2i", 0.4788, 0.5313, 0.2952], ["O", "2i", 0.1042, 0.8161, 0.57], ["O", "2i", 0.1453, 0.6224, 0.6685], ["O", "2i", 0.2461, 0.6667, 0.5009], ["N", "2i", 0.0965, 0.3079, 0.112], ["N", "2i", 0.1678, 0.703, 0.5816], ["N", "2i", 0.362, 0.3488, 0.6114], ["H", "2i", 0.1523, 0.9297, 0.8786], ["H", "2i", 0.2137, 0.14, 0.6019], ["H", "2i", 0.2801, 0.9399, 0.4138], ["H", "2i", 0.3147, 0.6505, 0.9817], ["H", "2i", 0.4032, 0.1272, 0.1082], ["H", "2i", 0.4088, 0.1392, 0.8561], ["H", "2i", 0.4517, 0.4453, 0.3337], ["H", "2i", 0.4651, 0.1339, 0.3711], ["S", "2i", 0.064, 0.335, 0.8366]]}}, "measured": ["Measured at 223 K: a = 8.675 Å, b = 8.853 Å, c = 9.508 Å, α = 102.34°, β = 114.37° and γ = 102.29° (Kundu et al., Crystal Growth & Design, 2010; COD 4502487). The relaxed volume is 5.0% smaller. In the measured cell, the relaxed fractional coordinates put every atom but H within 0.11 Å of its measured place, and every H within 0.23 Å. A measured place of H is often rough, above all where it was found with X-rays, which hardly see H and put it too near the atom that it is bonded to."], "notes_on_the_results": {"notes": ["DFT reaches this structure both by itself and after a learned potential has taken the relaxation's first steps. No distortion of lower symmetry was looked for, except any that an order of spins or orbitals brings, so the crystal may be unstable against one.", "Its volume ends 5% smaller than in the measured structure from which it began. The calculation leaves out thermal and zero-point expansion.", "Through its 3 O, Ag shares an edge with 1 N, and a corner with 1 N. Through its 3 O, N2 shares an edge with 1 Ag, and a corner with 1 Ag. That count leaves out C and S.", "The strongest bonds, judged by their lengths, form chains, and the shortest contact between those is O–H at 2.14 Å. Between atoms other than H it is O–S at 3.13 Å.", "No moments survive from a start with parallel spins.", "The band gap is indirect, from the zone-boundary point k = (0.5, −0.5, 0) to the zone-boundary point k = (0, 0.5, 0). The least direct gap lies at a point near k = (0.29, −0.58, 0.02). Here k is in the reciprocal axes of the conventional cell."]}, "run_times": {"relaxation_and_ground_state": ["The learned potential PET-MAD, first guess at the structure, which DFT may not use (56 atoms): 43 s on 4 vCPUs (AMD EPYC).", "r²SCAN+rVV10 single point, 2 runs (56 atoms, 18 k-points, spin-polarised): 25 to 26 s each on 16 vCPUs (AMD EPYC).", "r²SCAN+rVV10 relaxation, 5 runs (56 atoms): from 12 s (18 k-points, 2 steps) to 57 s (18 k-points, 15 steps) on 16 vCPUs (AMD EPYC), summing to 2.6 min.", "r²SCAN+rVV10 single point with band energies, 3 runs (56 atoms, 18 k-points): from 14 s (bands at 15 k-points) to 38 s (bands at 97 k-points) on 16 vCPUs (AMD EPYC), summing to 81 s.", "Together these used 80 vCPU-minutes."]}}